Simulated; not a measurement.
{"formula": "RbAm(NH2)3", "space_group": "C2/c", "property": "orbital make-up of the electronic states", "method": {"name": "r²SCAN, with Löwdin's projections of the states", "program": "our DFT code", "known_error": "In our tests on 61 crystals, our DFT code and VASP agreed within 0.05 eV on a centre and 1 point on a share nine times in ten, but another choice of orbitals often changes a share by 10 to 60% of itself, and typically moves a centre by 0.1 eV, or by 0.3 for an early metal's d and 0.7 for a metal's p."}, "notes": ["Our DFT code projects the states on free atoms' orbitals, made orthogonal by Löwdin's method, and our own script averages over energy, so counts and shares are approximate.", "A shell's centre is the mean energy of the middle 80% of its filled states, over all its element's atoms, and its marks are the means around their 10% and 90% points. Its count includes its share of the bonds, so a formally empty shell has one too.", "What a shell has below the lowest energy that is counted, as in the 2s bands of N, O and F, is left out, so its count can be short.", "Energies are from the Fermi level, and states are counted down to −12 eV, or −17 for Rb 4p. A shell may have gaps between its marks, so its centre is a mean and needn't be a level. Weight in a distant band can pull a mark far out, and the centre too.", "In reality the 5f states of Am are much changed by spin–orbit coupling and by correlation, which are left out, so their figures are only a rough guide.", "Densities of states are of both spins, and are converged to about 5%, except beside narrow peaks and in dips. Those at the Fermi level are averaged over about 0.1 eV, so beside a steep edge they take in its tail.", "The empty d shell of Rb isn't projected on, though those of Ca, Sr and Ba are. So the other atoms' figures take in part of that weight, and can read up to about a fifth higher than they would beside one of those three.", "The rest of the states lies in shells that aren't named, such as most elements' outer s, or in no orbital, as between the atoms. Most metals' empty p shells aren't projected on, so their neighbours' counts and shares take in part of that weight.", "The d shell of Am is wide enough to take in part of the neighbours' states, so its weight in the filled states and at the Fermi level can be too high.", "These states are calculated without spin–orbit coupling, which would split Rb 4p.", "The remaining notes are on the crystal's structure and ground state.", "Nearly all the compounds of Am from which the hull is built are copies of like elements' compounds, so a missing competing phase is likelier than usual.", "A partly filled 5f shell has several states in r²SCAN, and a calculation can end in one that is up to 0.1 eV per atom above the lowest, with another gap and another ranking of the magnetic orders. In our tests, r²SCAN's volumes for metals with moments on americium ran from 4 to 15% too large. In our tests against measurement, r²SCAN bound trivalent americium too weakly, by about 0.8 eV for each Am atom, and tetravalent by 0.4. So it can make americium divalent where it really isn't.", "The ground state's moments on americium are the spins alone, without the orbital moments that spin–orbit coupling brings. In trivalent americium, the usual kind, the orbital moment cancels the spin, so americium may really have no moment.", "DFT can miss strong correlation in the 5f bands of americium, so the real states at the Fermi level may be quite different.", "Without a U, r²SCAN can turn an insulating salt or complex with moments into a metal.", "r²SCAN can give a metal moments that are too large, or that the real one lacks, and can choose the wrong order."], "caution": "The crystal's structure or ground state is in some doubt; see the notes after the results.", "structure": {"cell": {"a": 7.171, "b": 12.107, "c": 7.038, "beta": 110.93}, "sites": [["Rb", "4e", 0, 0.292, 0.25], ["Am", "4a", 0, 0, 0], ["N", "4e", 0, 0.8398, 0.25], ["N", "8f", 0.2536, 0.0792, 0.3495], ["H", "8f", 0.1099, 0.2133, 0.8336], ["H", "8f", 0.1439, 0.4836, 0.6088], ["H", "8f", 0.1647, 0.3593, 0.683]], "relaxed_in": "r²SCAN", "starting_structure": "a guess, made by putting other elements into another crystal's structure, with its cell estimated from like compounds, by learned potentials and a fit to DFT's volumes"}, "values": {"filled_shells": {"Rb 4p": {"electrons_per_atom": 5.9, "centre_eV": -13.82, "lower_mark_eV": -13.9, "upper_mark_eV": -13.7}, "Am 6d": {"electrons_per_atom": 1.0, "centre_eV": -5.27, "lower_mark_eV": -8.1, "upper_mark_eV": -2.6}, "Am 5f": {"electrons_per_atom": 6.8, "centre_eV": -0.52, "lower_mark_eV": -0.9, "upper_mark_eV": -0.3}, "N 2p": {"electrons_per_atom": 4.3, "centre_eV": -5.96, "lower_mark_eV": -9.3, "upper_mark_eV": -3.6}, "H 1s": {"electrons_per_atom": 0.4, "centre_eV": -8.77, "lower_mark_eV": -9.5, "upper_mark_eV": -6.0}}, "states_at_the_fermi_level_per_eV_per_atom": 0.09, "mean_states_per_eV_per_atom_in_ranges_from_the_fermi_level": {"−1.5 to 0 eV": 0.42, "−0.3 to 0 eV": 0.31, "0 to 0.3 eV": 0.1, "0 to 1.5 eV": 0.12}, "shares_at_the_fermi_level_percent": {"Am 5f": 58, "N 2p": 9, "Am 6d": 5, "H 1s": 4, "the rest": 23}, "states_at_the_fermi_level_per_eV_per_atom_of_its_element": {"Am 6d": 0.053, "Am 5f": 0.58, "N 2p": 0.029, "H 1s": 0.007}}, "ground_state": {"method": "r²SCAN", "program": "our DFT code", "energy_above_hull_meV_per_atom": 40, "magnetic_order": "antiferromagnetic", "kind_of_order_is_decided_in_this_method": false}, "notes_on_the_results": {"notes": ["Within 1.5 eV of the Fermi level the density of states, per eV and atom and averaged over about 0.1 eV, is highest (1.62) at −0.60 eV. It stays above half of that from −0.72 to −0.28 eV. Unaveraged, it is under 0.002, as in a gap or a very light band, from about −3.34 to −0.84 eV.", "The remaining notes are on the crystal's structure and ground state.", "The magnetic order is undecided, since the lowest states are too close to rank with confidence.", "Spin–orbit coupling takes the ground state's density of states at the Fermi level from 0.09 to 0.23 per eV per atom."]}, "run_times": {"this_property": ["Our DFT code, r²SCAN single point with density of states (44 atoms, 90 k-points, 600-point k-mesh for the density of states, spin-polarised): 20 min on 16 vCPUs (Intel Xeon)."]}}